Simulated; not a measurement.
{"formula": "Cd5(AsO4)3Cl", "space_group": "P6_3/m", "property": "Bader charges", "method": {"name": "r²SCAN, with Bader's analysis of the density", "program": "our DFT code", "known_error": "In our tests on over 100 crystals, our DFT code's and VASP's mean charges of an element differed by 0.01 e in the median, and by about 0.3 e at most, in perchlorates, where our DFT code's match a calculation with all the electrons."}, "notes": ["A Bader charge is not an oxidation state: in a salt it's usually smaller, and in an alloy it also counts how the atoms share the space.", "Our own script averages the atoms' charges, and gives any maximum of the density on a bond between two like atoms of a non-metal or metalloid to those atoms.", "The remaining notes are on the crystal's structure and ground state.", "The gap of an oxide of Zn, Cd, In or tetravalent Sn in r²SCAN is often half the real one."], "values": {"mean_charges_e": {"Cd": 1.41, "As": 2.79, "O": -1.23, "Cl": -0.62}, "mean_basin_volumes_Å3": {"Cd": 14.5, "As": 7.8, "O": 13.9, "Cl": 25.7}}, "structure": {"cell": {"a": 10.099, "c": 6.534}, "sites": [["Cd", "4f", "1/3", "2/3", 0.0025], ["Cd", "6h", 0.2744, 0.0337, 0.25], ["As", "6h", 0.4062, 0.3815, 0.25], ["O", "6h", 0.1599, 0.643, 0.25], ["O", "6h", 0.539, 0.1407, 0.25], ["O", "12i", 0.0825, 0.3443, 0.5463], ["Cl", "2a", 0, 0, 0.25]], "relaxed_in": "r²SCAN", "starting_structure": "a calculated one from the Materials Cloud three-dimensional crystals database, as copied in the data set Massive Atomic Diversity"}, "ground_state": {"method": "r²SCAN", "program": "our DFT code", "energy_above_hull_meV_per_atom": 0, "magnetic_order": "none"}, "run_times": {"this_property": ["Our DFT code, r²SCAN single point with Bader charges (42 atoms, 96 k-points): 24 s on 16 vCPUs (AMD EPYC)."]}}